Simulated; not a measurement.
{"formula": "CsErS2", "space_group": "P6_3/mmc", "property": "Bader charges", "method": {"name": "r²SCAN+rVV10, with Bader's analysis of the density", "program": "our DFT code", "known_error": "In our tests on ten compounds of lanthanides with 4f in the core, our DFT code's charge on the lanthanide was 0.03 to 0.08 e higher than VASP's, and no other element's differed by more."}, "notes": ["A Bader charge is not an oxidation state: in a salt it's usually smaller, and in an alloy it also counts how the atoms share the space.", "Our own script averages the atoms' charges, and gives any maximum of the density on a bond between two like atoms of a non-metal or metalloid to those atoms.", "The remaining notes are on the crystal's structure and ground state.", "Er is calculated as trivalent, with its 4f electrons held in the core, so their moment and levels are left out. Its PAW file is pslibrary's, regenerated with an added f projector that was set by agreement with VASP.", "The gap in r²SCAN+rVV10 is usually too narrow, but the 4f levels that are left out, above all Pr's and Tb's, can really lie inside a wide gap, and make the real one narrower still."], "structure": {"cell": {"a": 4.014, "c": 15.987}, "sites": [["Cs", "2c", "1/3", "2/3", 0.25], ["Er", "2a", 0, 0, 0], ["S", "4f", "1/3", "2/3", 0.5909]], "relaxed_in": "r²SCAN+rVV10", "starting_structure": "a calculated one from the Open Quantum Materials Database"}, "values": {"mean_charges_e": {"Cs": 0.78, "Er": 1.98, "S": -1.38}, "mean_basin_volumes_Å3": {"Cs": 34.2, "Er": 15.0, "S": 31.1}}, "ground_state": {"method": "r²SCAN+rVV10", "program": "our DFT code", "energy_above_hull_meV_per_atom": 0, "magnetic_order_without_4f_moments": "none"}, "run_times": {"this_property": ["Our DFT code, r²SCAN+rVV10 single point with Bader charges (8 atoms, 243 k-points): 16 s on 4 vCPUs (AMD EPYC)."]}}